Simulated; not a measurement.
{"formula": "Yb2GaAsO6", "space_group": "C2/m", "property": "a calculation that gave no result", "of": {"calculation": "the analysis of the shells"}, "method": {"name": "the analysis of the shells, for the crystal as relaxed in r²SCAN", "program": "dft"}, "notes": ["The remaining notes are on the crystal's structure and ground state.", "r²SCAN binds trivalent Yb too weakly, by about 0.6 eV for each Yb atom beyond its usual error, and divalent YbCl₂ by 0.4, in our tests against measurement. It also puts Yb's filled 4f levels too high, which narrows the gap of a compound of divalent Yb or closes it.", "r²SCAN can give a metal moments that are too large, or that the real one lacks, and can choose the wrong order."], "caution": "The crystal's structure or ground state is in some doubt; see the notes after the results.", "structure": {"cell": {"a": 9.35, "b": 5.38, "c": 5.421, "beta": 125.18}, "sites": [["Yb", "4i", 0.2496, 0, 0.7332], ["Ga", "2a", 0, 0, 0], ["As", "2d", 0, 0.5, 0.5], ["O", "4i", 0.2557, 0, 0.1634], ["O", "8j", 0.0522, 0.2523, 0.3074]], "relaxed_in": "r²SCAN", "starting_structure": "a calculated one from the Alexandria database"}, "ground_state": {"method": "r²SCAN", "program": "dft", "energy_above_hull_meV_per_atom": 248, "magnetic_order": "antiferromagnetic"}, "notes_on_the_results": {"notes": ["The DFT code has no result, since this run didn't finish.", "The remaining notes are on the crystal's structure and ground state.", "The crystal's relaxation began in space group I4/m with 10 atoms in the primitive cell, and didn't keep that symmetry.", "With an open 4f shell on Yb, the crystal may really have a gap: in our tests r²SCAN left none in NaYbS₂, to which HSE06 gave 2.2 eV.", "Spin–orbit coupling takes the ground state's largest spin moment from 0.35 to 0.22 μB."]}, "run_times": {"this_calculation": ["r²SCAN single point with density of states, with its SCF unconverged, 3 runs (20 atoms, 1,680-point k-mesh for the density of states, spin-polarised): from 11 min (256 k-points) to 2.8 h (864 k-points) on 16 vCPUs, summing to 3.5 h.", "r²SCAN single point with density of states (20 atoms, 256 k-points, 1,680-point k-mesh for the density of states, spin-polarised): 69 min on 32 vCPUs (Intel Xeon).", "r²SCAN single point with density of states, out of memory (20 atoms, 864 k-points, 1,680-point k-mesh for the density of states, spin-polarised): 10 s on 32 vCPUs (Intel Xeon).", "Together these used 93 vCPU-hours."]}}